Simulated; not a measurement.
{"formula": "BaIr2Sn4", "space_group": "Pnma", "property": "plasma frequency and Fermi velocity", "method": {"name": "r²SCAN", "program": "The DFT code and BoltzTraP2 26.3.1", "known_error": "In our tests on 28 metals, its plasma frequencies missed the measured ones by 13% in the median and were mostly too high, most of all in the magnets Fe and FeSn, at 1.7 and 2.6 times the measured."}, "notes": ["BoltzTraP2 interpolated the bands from 1064 irreducible k-points. The sums over the Fermi surface are at 300 K, without spin–orbit coupling. The plasma frequency is Drude's, unscreened. All electrons are taken to have one mean free path λ, which isn't calculated. Correlations that make electrons heavier are left out."], "structure": {"cell": {"a": 19.001, "b": 4.582, "c": 7.299}, "sites": [["Ba", "4c", 0.1417, 0.25, -0.0016], ["Ir", "4c", 0.2121, 0.25, 0.5105], ["Ir", "4c", 0.4647, 0.25, 0.7592], ["Sn", "4c", 0.0682, 0.25, 0.4818], ["Sn", "4c", 0.304, 0.25, 0.2168], ["Sn", "4c", 0.3183, 0.25, 0.8064], ["Sn", "4c", 0.47, 0.25, 0.3624]], "relaxed_in": "r²SCAN", "starting_structure": "a calculated one from the Alexandria database"}, "values": {"plasma_frequency_eV": 3.28, "rms_fermi_velocity_1e5_m_per_s": 5.46, "resistivity_times_mean_free_path_1e-16_ohm_m2": 25.9, "lowest_plasma_frequency_eV": 1.82, "highest_plasma_frequency_eV": 5.01, "resistivity_times_mean_free_path_along_best_axis_1e-16_ohm_m2": 11.4, "resistivity_times_mean_free_path_along_worst_axis_1e-16_ohm_m2": 73.2}, "ground_state": {"method": "r²SCAN", "program": "dft", "energy_above_hull_meV_per_atom": 44, "magnetic_order": "none"}, "notes_on_the_results": {"notes": ["The plasma frequency is 5.01 eV along b, 1.98 along a and 1.82 along c, with a root mean square of 3.28. On their own k-mesh, these sums have 0.31 states per eV and atom at the Fermi level.", "The resistivity times λ is 11.4 × 10⁻¹⁶ Ω m² along b, 69.6 along a and 73.2 along c, with a harmonic mean of 25.9."]}, "run_times": {"this_property": ["r²SCAN single point with band energies, 10 runs (28 atoms, 84 k-points): from 34 s (bands at 72 k-points) to 6.4 min (bands at 320 k-points) on 16 vCPUs, summing to 22 min.", "BoltzTraP2, band interpolation and Boltzmann transport, 5 runs (28 atoms, 12 bands): from 3 s (420 irreducible k-points) to 10 s (1,064 irreducible k-points) on 4 vCPUs (AMD EPYC), summing to 25 s.", "Together these used 6.0 vCPU-hours."]}}